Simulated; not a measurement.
{"material": "amorphous HfO₂", "defect": "Na in place of Hf", "method": "These results are calculated by density functional theory, in the hybrid HSE06 unless a key names another functional. The film is modelled by 6 periodic cells, with no surface, which were chosen from 12 for a low energy and a wide gap. First the learned potential PET-MAD-S 1.6 quenched them from the melt at about 70 K/ps, with springs to keep hot anions from pairing. r²SCAN then aged each by keeping whichever of over 100 local disturbances lowered it, and r²SCAN+rVV10 relaxed it to zero stress. Plain r²SCAN then relaxed its atoms once more. Each site is a random Hf atom of a cell. The film only relaxes about the defect, and isn't melted or annealed with it, so an impurity that was there during growth may be bonded otherwise. Our plane-wave PAW DFT code relaxed each charge at fixed volume and spin, first in r²SCAN (500 eV) from distorted starts and from the neighbouring charges' structures, and then in HSE06 (450 eV) from the best of those, at Γ. Spin–orbit coupling and zero-point motion are left out. Charged cells have Kumagai and Oba's correction, and vertical levels that of Gake et al., both in our own code, with the film's dielectric constants from perturbation theory in r²SCAN, at Γ in one to three of its cells.", "known_error": "In our tests, mostly on vacancies, H and main-group guests in oxides and nitrides, a site's thermodynamic level in HSE06 moved by 0.05 eV in VASP at the same structures (root mean square), by 0.2 in a cell four times as large, and by 0.2 with 60% more starts, which moved a mean of six sites by 0.1. Most hardly moved, and a few by 1 eV or more. Those starts moved HSE06's vertical levels by 0.4 eV, and formation energies in both HSE06 and r²SCAN by 0.2, apart from two sites in Si₃N₄. Where we compared them, HSE06's gaps of such cells lay from about 1.5 eV under measured ones (SiO₂ and AlN) to about 1 over (Nb₂O₅), so whether a level near an edge is in a real film's gap isn't settled.", "check_against_measurements": "In HSE06, eleven vertical levels in amorphous oxides were 0.9 eV from measured absorption, photoemission and detrapping energies (root mean square), which misses our bar of 0.6, though an absorption also has the attraction that these leave out. The error in a change was 1.2 eV, against 2.1 for predicting none. HSE06's thermodynamic levels in two silicate glasses failed against redox potentials in melts: under 80% of pairs were in order, and changes were worse than predicting none. A melt compensates each charge and these cells don't, and the errors follow the defect's charge, by about 1 eV for each unit.", "definitions": "A level is the Fermi level at which two relaxed charges are equal in energy, whatever barrier lies between them. A vertical level keeps the atoms of its first charge, and has no attraction between electron and hole. Each method's edges are its own highest filled and lowest empty levels of the same cell with nothing added. They can be tail states, and they and the film's own traps can lie on the miscoordinated atoms that a fast quench leaves. U is the level at which a charge gains an electron less that at which it loses one. It is given only at sites where every carrier is on or beside the defect, and the spin on the Na changes in both steps with no bond between anions made or broken, so its mean needn't be the difference of the mean levels. A carrier counts as spread if under about half of it lies in a sphere of 15 atoms' volume. So small a cell can't hold a shallow, hydrogen-like state. A state with no unpaired electron is spin-restricted. Each method has its own state of each charge, which is the lowest that it found, except that one with a spread carrier has to be 0.7 eV lower to count, and one with a carrier trapped elsewhere 0.5 eV. Charges that weren't tried can be lower, as the film itself can trap further carriers. A bond is any contact within 0.45 Å of the covalent radii's sum that no third atom bridges at over 80°. Formation energies have the Fermi level at the method's own valence edge, and exchange atoms with bcc Na and hcp Hf. They leave out what the glass itself gained, where undoing the defect shows a gain. If the Na held all the change, its formal valence would be the charge plus 4. An atom's spin or share is that in its Voronoi cell.", "charges_tried": ["−1", "−2", "−3"], "site": "3 of 6", "place_angstrom": [8.8, 1.16, 4.87], "bonds_of_the_Hf_that_was_there_in_r2scan": "O at 2.13, O at 2.14, O at 2.14, O at 2.14, O at 2.14, O at 2.20, O at 2.34, O at 2.44 Å", "the_host_cells_atoms_by_number_of_bonds_in_r2scan": {"Hf": {"5": 1, "6": 13, "7": 21, "8": 1}, "O": {"2": 1, "3": 49, "4": 21, "5": 1}}, "structure_before_relaxing_made_from_the_r2scan_host": {"lattice_angstrom": [[10.938, -0.028, -0.03], [-0.025, 11.198, -0.152], [-0.032, -0.155, 10.97]], "positions_angstrom": {"Hf1": [6.68, 6.66, 3.52], "Hf2": [5.98, 1.16, 1.39], "Hf3": [10.53, 9.28, 6.73], "Hf4": [8.79, 0.35, 9.76], "Hf5": [5.12, 8.15, 1.07], "Hf6": [5.06, 5.29, 9.14], "Hf7": [2.03, 9.23, 1.51], "Hf8": [10.78, 1.2, 7.3], "Hf9": [0.88, 11.02, 4.26], "Hf10": [2.1, 4.07, 8.31], "Hf11": [7.64, 8.37, 9.2], "Hf12": [6.44, 10.15, 6.79], "Hf13": [2.28, 2.23, 1.56], "Hf14": [10.41, 8.07, 0.11], "Hf15": [1.04, 5.84, 5.53], "Hf16": [5.57, 2.1, 8.78], "Hf17": [10.15, 6.3, 8.27], "Hf18": [4.31, 5.18, 5.21], "Hf19": [4.87, 4.41, 1.29], "Hf20": [6.79, 6.37, 6.71], "Hf21": [10.22, 4.42, 2.96], "Hf22": [9.7, 7.99, 3.35], "Hf23": [2.2, 5.89, 10.92], "Hf24": [1.15, -0.02, 10.28], "Hf25": [4.48, 10.11, 9.85], "Hf26": [7.17, 3.62, 3.73], "Hf27": [3.73, 8.35, 4.34], "Hf28": [1.99, 2.65, 5.27], "Hf29": [8.14, 5.59, 0.51], "Hf30": [3.17, 10.43, 6.83], "Hf31": [6.45, 10.24, 3.34], "Hf32": [9.12, 10.87, 1.59], "Hf33": [5.0, 1.33, 5.14], "Hf34": [8.44, 3.49, 8.12], "Hf35": [10.64, 3.07, 10.77], "O36": [4.13, 3.11, 4.81], "O37": [10.12, 0.3, 3.44], "O38": [2.72, 10.81, 8.86], "O39": [5.93, 8.7, 10.24], "O40": [3.45, 8.84, 10.97], "O41": [2.77, 8.72, 6.07], "O42": [6.44, 3.84, 8.11], "O43": [6.55, 6.6, 8.76], "O44": [6.88, 2.2, 5.1], "O45": [9.47, 10.98, 6.2], "O46": [2.85, 4.48, 1.15], "O47": [9.28, 4.02, 1.08], "O48": [10.67, 6.25, 3.95], "O49": [9.57, 6.83, 1.56], "O50": [7.49, 10.39, 8.51], "O51": [5.23, 0.78, 10.31], "O52": [7.72, 0.53, 11.42], "O53": [2.3, 9.81, 3.5], "O54": [0.19, 7.32, 6.65], "O55": [2.79, 6.46, 4.64], "O56": [10.61, 10.83, 8.56], "O57": [3.47, 7.97, 2.3], "O58": [5.57, 10.28, 1.34], "O59": [8.95, 9.64, -0.3], "O60": [5.37, 0.91, 7.2], "O61": [8.14, 7.46, 4.57], "O62": [7.1, 8.33, 7.02], "O63": [10.7, 9.17, 4.68], "O64": [1.09, 4.36, 10.06], "O65": [9.1, 3.02, 3.86], "O66": [0.47, 6.8, 9.77], "O67": [8.19, 9.33, 2.62], "O68": [4.89, 10.07, 5.2], "O69": [5.29, 7.09, 5.11], "O70": [1.27, 7.32, 1.15], "O71": [0.41, 4.92, 7.39], "O72": [1.51, 1.97, 10.61], "O73": [8.54, 5.43, 7.22], "O74": [4.37, 6.29, 0.14], "O75": [7.69, 0.67, 2.88], "O76": [10.01, 2.09, 9.04], "O77": [4.01, 3.38, 8.98], "O78": [9.32, 4.5, 9.63], "O79": [0.77, 4.07, 4.46], "O80": [5.13, 5.16, 3.13], "O81": [9.46, 8.28, 8.15], "O82": [4.26, 2.41, 1.27], "O83": [7.54, 1.86, 9.11], "O84": [6.68, 6.8, 1.4], "O85": [0.9, 9.48, -0.3], "O86": [7.26, 10.9, 5.1], "O87": [6.61, 5.03, 5.09], "O88": [9.15, 2.34, 6.62], "O89": [2.61, 4.49, 6.27], "O90": [5.66, 8.41, 3.12], "O91": [1.95, 1.58, 3.46], "O92": [3.05, 0.81, 5.67], "O93": [2.23, 11.33, 0.97], "O94": [5.2, 0.71, 3.31], "O95": [0.23, 1.56, 5.35], "O96": [3.02, 5.78, 8.99], "O97": [1.09, 10.68, 6.47], "O98": [4.92, 5.58, 7.08], "O99": [10.31, 0.84, 0.31], "O100": [0.56, 3.38, 1.78], "O101": [10.72, 9.29, 1.93], "O102": [6.3, 4.62, -0.23], "O103": [8.11, 5.24, 2.87], "O104": [4.79, 9.66, 7.92], "O105": [6.48, 3.09, 1.97], "O106": [8.74, 6.89, 10.13], "O107": [1.59, 2.31, 7.4], "Na108": [8.8, 1.16, 4.87]}}, "gap_in_hse06_ev": 5.76, "gap_in_r2scan_ev": 4.62, "levels": [{"charges": "−1/−2", "above_valence_edge_in_hse06_ev": 1.84, "below_conduction_edge_in_hse06_ev": 3.92, "above_valence_edge_in_r2scan_ev": 0.83, "notes_on_hse06": ["Here the spin changes on the atoms beside the Na, and hardly on the Na itself."]}, {"charges": "−2/−3", "above_valence_edge_in_hse06_ev": 1.54, "below_conduction_edge_in_hse06_ev": 4.22, "above_valence_edge_in_r2scan_ev": 0.81, "notes_on_hse06": ["Here the spin changes on the atoms beside the Na, and hardly on the Na itself."]}, {"charges": "−1/−3", "above_valence_edge_in_hse06_ev": 1.69, "below_conduction_edge_in_hse06_ev": 4.07, "above_valence_edge_in_r2scan_ev": 0.82}], "vertical_levels": [{"from_charge": "−2", "to_charge": "−3", "above_valence_edge_in_hse06_ev": 3.24, "below_conduction_edge_in_hse06_ev": 2.52}], "states_in_hse06": [{"charge": "−1", "unpaired_electrons": 0, "carriers": "on or beside the defect", "lowest_of_the_charges_tried_at_fermi_levels": "below 1.69 eV", "formation_energy_in_r2scan_ev": 11.14, "correction_included_in_hse06_ev": 0.36, "bonds_of_the_added_Na": "O at 2.19, O at 2.30, O at 2.31, O at 2.32, O at 2.34, O at 2.48, O at 2.50 Å", "new_bonds_between_anions": ["O45–O86 at 1.43 Å"], "other_minima": [{"uncorrected_energy_over_this_in_hse06_ev": 0.32, "unpaired_electrons": 0, "carriers": "some trapped elsewhere in the film"}, {"uncorrected_energy_over_this_in_hse06_ev": 0.57, "unpaired_electrons": 2, "carriers": "some trapped elsewhere in the film"}], "unpaired_electrons_tried_in_either_method": [0, 2], "starts": {"HSE06": 3, "r²SCAN": 16}, "largest_force_ev_per_angstrom": 0.016, "relaxed_positions_of_atoms_that_moved_over_0.15_angstrom": {"Hf12": [6.52, 10.27, 6.97], "Hf14": [10.4, 7.95, 0.23], "Hf21": [10.27, 4.58, 2.86], "Hf26": [7.3, 3.54, 3.85], "Hf30": [3.15, 10.63, 6.96], "Hf31": [6.7, 10.23, 3.65], "Hf33": [4.89, 1.35, 5.02], "O37": [10.42, 0.27, 3.14], "O39": [5.76, 8.49, 10.13], "O40": [3.33, 8.74, 10.95], "O41": [2.96, 8.97, 6.06], "O43": [6.69, 6.49, 8.73], "O44": [6.71, 2.1, 5.1], "O45": [8.78, 10.59, 6.47], "O48": [10.65, 6.31, 4.11], "O49": [9.66, 6.65, 1.72], "O50": [7.34, 10.28, 8.82], "O54": [0.32, 7.4, 6.76], "O55": [2.81, 6.6, 4.75], "O56": [10.45, 10.8, 8.47], "O58": [5.36, 10.3, 0.97], "O60": [5.11, 0.99, 7.14], "O62": [6.94, 8.39, 7.11], "O63": [10.54, 9.29, 4.79], "O65": [9.22, 3.29, 3.85], "O68": [5.27, 10.24, 5.24], "O75": [7.64, 0.51, 2.81], "O78": [9.44, 4.5, 9.5], "O79": [0.9, 4.19, 4.36], "O80": [4.97, 5.35, 3.1], "O81": [9.33, 8.14, 8.12], "O83": [7.51, 1.66, 8.78], "O84": [6.69, 6.96, 1.39], "O86": [7.89, 10.6, 5.35], "O88": [9.3, 2.4, 6.7], "O90": [5.68, 8.6, 3.09], "O94": [5.23, 0.46, 3.29], "O101": [10.74, 9.1, 2.01], "O103": [7.9, 5.24, 2.76], "O104": [4.79, 9.86, 7.98], "O105": [6.4, 3.03, 2.18], "O106": [8.74, 6.83, 10.28], "Na108": [9.04, 1.29, 4.7]}}, {"charge": "−2", "unpaired_electrons": 1, "carriers": "on or beside the defect", "formation_energy_in_r2scan_ev": 11.97, "correction_included_in_hse06_ev": 0.92, "bonds_of_the_added_Na": "O at 2.26, O at 2.32, O at 2.34, O at 2.39, O at 2.40, O at 2.48, O at 2.50, O at 2.71 Å", "atoms_with_most_spin": [{"atom": "O45", "spin": 0.72, "from_the_added_atom_angstrom": 2.7, "bonds": "Hf at 2.15, Hf at 2.20, Na at 2.71, Hf at 2.79 Å"}, {"atom": "O56", "spin": 0.19, "from_the_added_atom_angstrom": 4.6, "bonds": "Hf at 2.16, Hf at 2.23, Hf at 2.23, Hf at 2.34 Å"}], "other_minima": [{"uncorrected_energy_over_this_in_hse06_ev": 0.14, "unpaired_electrons": 1}, {"uncorrected_energy_over_this_in_hse06_ev": 0.66, "unpaired_electrons": 1, "carriers": "some trapped elsewhere in the film"}], "unpaired_electrons_tried_in_either_method": [1], "starts": {"HSE06": 5, "r²SCAN": 10}, "largest_force_ev_per_angstrom": 0.035, "relaxed_positions_of_atoms_that_moved_over_0.15_angstrom": {"Hf21": [10.26, 4.55, 2.87], "Hf26": [7.31, 3.54, 3.81], "Hf31": [6.64, 10.25, 3.56], "O36": [4.03, 3.14, 4.7], "O37": [10.38, 0.3, 3.1], "O39": [5.82, 8.51, 10.16], "O43": [6.65, 6.5, 8.72], "O44": [6.68, 2.2, 5.12], "O45": [9.24, 10.9, 6.86], "O49": [9.64, 6.69, 1.67], "O50": [7.32, 10.3, 8.71], "O58": [5.39, 10.3, 1.0], "O60": [5.23, 0.91, 7.13], "O63": [10.5, 9.32, 4.79], "O65": [9.22, 3.23, 3.83], "O75": [7.62, 0.55, 2.75], "O79": [0.87, 4.16, 4.38], "O80": [4.98, 5.31, 3.09], "O83": [7.53, 1.72, 8.85], "O86": [7.54, 10.62, 5.24], "O88": [9.32, 2.51, 6.67], "O94": [5.22, 0.52, 3.29], "O101": [10.75, 9.12, 1.99], "O103": [7.96, 5.24, 2.75], "O105": [6.42, 3.04, 2.12], "Na108": [8.92, 1.2, 4.78]}}, {"charge": "−3", "unpaired_electrons": 0, "lowest_of_the_charges_tried_at_fermi_levels": "above 1.69 eV", "formation_energy_in_r2scan_ev": 12.78, "correction_included_in_hse06_ev": 1.64, "bonds_of_the_added_Na": "O at 2.31, O at 2.31, O at 2.38, O at 2.43, O at 2.48, O at 2.49, O at 2.50, O at 2.51 Å", "unpaired_electrons_tried_in_either_method": [0], "starts": {"HSE06": 3, "r²SCAN": 8}, "largest_force_ev_per_angstrom": 0.013, "relaxed_positions_of_atoms_that_moved_over_0.15_angstrom": {"Hf26": [7.31, 3.55, 3.8], "O37": [10.36, 0.37, 3.08], "O44": [6.63, 2.35, 5.18], "O45": [9.21, 10.92, 6.64], "O50": [7.29, 10.33, 8.66], "O52": [7.77, 0.68, 11.3], "O54": [0.05, 7.33, 6.6], "O63": [10.51, 9.33, 4.69], "O65": [9.21, 3.17, 3.85], "O68": [4.69, 10.06, 5.32], "O75": [7.64, 0.65, 2.7], "O80": [5.0, 5.28, 3.11], "O83": [7.53, 1.75, 8.88], "O86": [6.98, 10.91, 5.06], "O88": [9.29, 2.58, 6.67]}}]}